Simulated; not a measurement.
{"formula": "AgNbBr6", "space_group": "R-3", "property": "effective masses", "method": {"name": "r²SCAN+rVV10 without spin–orbit coupling or phonons, as the bare bands' conductivity masses, averaged over each edge's carriers at 300 K", "program": "The DFT code and BoltzTraP2 26.3.1", "known_error": "In our tests against HSE06 with spin–orbit coupling, r²SCAN's mean masses were 8% off for the electrons of 12 semiconductors and 13% off for the holes of nine, which were mostly too light."}, "notes": ["A carrier's mass is the harmonic mean over directions.", "The distance to the next band is the least at one k-point, among the states within 0.1 eV of the edge.", "Coordinates of k are in the reciprocal axes of the conventional cell.", "The remaining notes are on the crystal's structure and ground state.", "r²SCAN+rVV10 puts Cu's and Ag's filled d levels too high, so such a compound's gap is typically 1 to 2 eV too narrow, and can close."], "structure": {"cell": {"a": 6.553, "c": 18.089}, "sites": [["Ag", "3a", 0, 0, 0], ["Nb", "3b", 0, 0, 0.5], ["Br", "18f", 0.0188, 0.3257, 0.4201]], "relaxed_in": "r²SCAN+rVV10", "starting_structure": "a calculated one from the Alexandria database"}, "values": {"electron_mass_mₑ": 1.4, "electron_masses_by_direction_mₑ": {"in the ab plane": 1.1, "along c": 4.0}, "electron_density_of_states_mass_mₑ": 3.3, "effective_density_of_conduction_states_at_300_K_per_cm3": 1.5e+20, "conduction_bottom_at": "zone-boundary point k = (0.5, 0, 0.5)", "distance_to_the_next_conduction_band_eV": 0.15, "hole_mass_mₑ": 2.0, "hole_masses_by_direction_mₑ": {"in the ab plane": 1.8, "along c": 2.4}, "hole_density_of_states_mass_mₑ": 5.3, "effective_density_of_valence_states_at_300_K_per_cm3": 3e+20, "valence_top_at": "zone-boundary point k = (0, 0.5, 1)", "distance_to_the_next_valence_band_eV": 0.12}, "ground_state": {"method": "r²SCAN+rVV10", "program": "dft", "energy_above_hull_meV_per_atom": 16, "magnetic_order": "none"}, "run_times": {"this_property": ["r²SCAN+rVV10 single point with band energies (8 atoms, 50 k-points, bands at 43 k-points): 10 s on 4 vCPUs (AMD EPYC).", "r²SCAN+rVV10 single point with band energies, 4 runs (8 atoms, 50 k-points): from 11 s (bands at 278 k-points) to 29 s (bands at 272 k-points) on 16 vCPUs, summing to 63 s.", "BoltzTraP2, band interpolation and Boltzmann transport (8 atoms, 5 bands, 561 irreducible k-points): 6 s on 4 vCPUs (AMD EPYC).", "Together these used 18 vCPU-minutes."]}}